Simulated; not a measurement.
{"formula": "SrY2Si3O10", "space_group": "P-1", "property": "point defect", "of": {"defect": "interstitial H"}, "method": {"name": "HSE06 supercell at one k-point, with the atoms held where r²SCAN left them after a search in PBEsol, and corrected for its size", "program": "VASP 6.6.1, with our DFT code for the band gap and the permittivities, and pydefect 0.10.1 for the correction", "known_error": "Hydrogen's levels were 0.09 eV from measured ones on average in eight semiconductors, though in wide gaps it came out deep where a shallow state is also seen."}, "notes": ["Charges from +1 to −1 were calculated, in a supercell of 64 atoms whose images lie 9.5 Å apart. There, at one mean-value k-point, away from Γ, VASP relaxed eleven defect structures with PBEsol, and then, with r²SCAN, the best at each charge that the defect held. A relaxation stops, often at its first step in the second functional, once it is predicted to gain under 4 meV more in the first or 8 meV in the second, and that gain is counted. One that runs out of steps may have up to 50 meV left. The size correction (after Kumagai and Oba) uses a static permittivity of 8.7 to 11.2 by axis.", "Only its likeliest places were calculated, so a lower one may have been missed. Only the nearest neighbours are listed, so longer bonds may be left out.", "The remaining notes are on the crystal's structure and ground state.", "The gap in r²SCAN is typically 20 to 30% too narrow, by our tests."], "caution": "Some of these results are doubtful; see the notes after them.", "values": {"host_band_gap_eV": 6.82, "stable_charges": [1, -1], "transition_levels": [{"charges": "+1/-1", "above_valence_band_eV": 4.55, "below_conduction_band_eV": 2.26}]}, "structure": {"cell": {"a": 6.763, "b": 6.901, "c": 9.281, "alpha": 72.31, "beta": 86.39, "gamma": 88.05}, "sites": [["Sr", "2i", 0.0977, 0.4057, 0.3179], ["Y", "2i", 0.3406, 0.237, 0.6903], ["Y", "2i", 0.3609, 0.7458, 0.9927], ["Si", "2i", 0.1651, 0.8583, 0.3319], ["Si", "2i", 0.1726, 0.2272, 0.0412], ["Si", "2i", 0.3791, 0.755, 0.6273], ["O", "2i", 0.0303, 0.2781, 0.618], ["O", "2i", 0.0329, 0.7088, 0.0371], ["O", "2i", 0.1153, 0.0855, 0.2195], ["O", "2i", 0.2397, 0.8859, 0.4883], ["O", "2i", 0.2698, 0.5445, 0.7169], ["O", "2i", 0.3184, 0.3994, 0.0656], ["O", "2i", 0.3226, 0.1029, 0.9546], ["O", "2i", 0.3308, 0.7427, 0.2506], ["O", "2i", 0.3862, 0.8945, 0.7404], ["O", "2i", 0.4116, 0.2929, 0.4482]], "relaxed_in": "r²SCAN", "starting_structure": "a measured one from the Crystallography Open Database"}, "ground_state": {"method": "r²SCAN", "program": "our DFT code", "energy_above_hull_meV_per_atom": 0, "magnetic_order": "none"}, "notes_on_the_results": {"notes": ["VASP then ran HSE06 on three of the defect's structures and on the perfect cell, with the atoms held. Those are the states that were stable in r²SCAN or might become so, and the hybrid hasn't tested any other charge. The valence-band top is the perfect cell's highest level, moved by r²SCAN's step from its k-point to the true top, and the gap of 6.8 eV is HSE06's by our DFT code.", "As the Fermi level rises through the gap, the defect's charge goes from +1 to −1. (+1/−1) lies 4.55 eV above the valence-band top and 2.26 eV below the conduction-band bottom. It takes more than one electron at once (negative U), and there the charge 0 lies 1.39 eV higher.", "Counting from the valence-band top, the study from r²SCAN's energies, in the same gap, has (+1/−1) at 4.45 eV.", "At a charge of +1, it has 1 O at 1.07 Å. At a charge of −1, it has 1 Si at 1.60 Å and 1 Sr at 2.31 Å, and one O atom has moved 0.7 Å away from it.", "HSE06 often makes so wide a gap too narrow, by a few tenths of an eV or, in the widest, by over 2 eV, so levels may lie further from one edge or both than is given, and one just inside the true gap may be missed."]}, "run_times": {"this_property": ["Our DFT code, r²SCAN single point (32 atoms, 24 k-points): 6 s on 16 vCPUs (AMD EPYC).", "Our DFT code, HSE06 single point with band energies (32 atoms, 18 k-points, bands at 1 k-point): 2.8 min on 16 vCPUs (AMD EPYC).", "Our DFT code, r²SCAN single point with band energies (32 atoms, 54 k-points, bands at 4 k-points): 13 s on 16 vCPUs (Intel Xeon).", "Our DFT code, r²SCAN DFPT Γ-point phonons, permittivity and Born charges with their ground state (32 atoms, 24 k-points, further k-points of its own for the field's response): 86 s on 16 vCPUs (AMD EPYC).", "pydefect, finite-size charge corrections, 13 runs: 2 to 3 s each on 4 vCPUs, summing to 29 s.", "Its runs, timed or not, include those on the perfect crystal, and the semilocal search for the defect's structures."]}}